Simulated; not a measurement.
{"formula": "SrV10O15", "space_group": "Cmce", "property": "orbital make-up of the electronic states", "method": {"name": "r²SCAN+U (U = 1 eV on V), with Löwdin's projections of the states", "program": "our DFT code", "known_error": "In our tests on eleven compounds of Cr to Ni, VASP's U, which acts on other orbitals than our DFT code's, gave the d states 1 to 9 points more of the valence edge, in one made the lowest empty state another band's, and moved the d states' centre up by up to 0.4 eV and the anion's p down by up to 0.6 in the five where those were compared, while another choice of orbitals often changes a share by 10 to 60% of itself."}, "notes": ["Our DFT code projects the states on free atoms' orbitals, made orthogonal by Löwdin's method, and our own script averages over energy, so counts and shares are approximate.", "A shell's centre is the mean energy of the middle 80% of its filled states, over all its element's atoms, and its marks are the means around their 10% and 90% points. Its count includes its share of the bonds, so a formally empty shell has one too.", "What a shell has below the lowest energy that is counted, as in the 2s bands of N, O and F, is left out, so its count can be short.", "Energies are from the valence-band top, and states are counted down to −12 eV. A shell may have gaps between its marks, so its centre is a mean and needn't be a level. Weight in a distant band can pull a mark far out, and the centre too.", "The U lowers the filled states of the shell that it acts on and raises the empty ones, so these figures depend on its size.", "The shares of the highest filled and the lowest empty state are means over any states that are degenerate with them. Those within 0.3 eV can differ, since a flatter band nearby can outweigh that state.", "The rest of the states lies in shells that aren't named, such as most elements' outer s, or in no orbital, as between the atoms. Most metals' empty p shells aren't projected on, so their neighbours' counts and shares take in part of that weight.", "The empty d shell of Sr is projected on for the shares, and not for the counts.", "The d shell of Sr is wide enough to take in part of the neighbours' states, so its weight in the filled states can be too high.", "The remaining notes are on the crystal's structure and ground state.", "In our tests on oxides, the gap in r²SCAN with a U missed measured ones by 0.5 eV on average, and was about as often too wide as too narrow.", "r²SCAN+U can choose the wrong magnetic order, or give one to a crystal that really has none."], "caution": "The crystal's structure or ground state is in some doubt; see the notes after the results.", "structure": {"cell": {"a": 11.558, "b": 10.16, "c": 9.466}, "sites": [["Sr", "4a", 0, 0, 0], ["V", "8f", 0, 0.1785, 0.3692], ["V", "16g", 0.1246, 0.0853, 0.6431], ["V", "16g", 0.2444, 0.1661, 0.118], ["O", "4b", 0.5, 0, 0], ["O", "8d", 0.2587, 0, 0], ["O", "8e", 0.25, 0.3226, 0.25], ["O", "8f", 0, 0.1523, 0.7608], ["O", "16g", 0.122, 0.2612, 0.0047], ["O", "16g", 0.1252, 0.0875, 0.2561]], "relaxed_in": "r²SCAN+U (U = 1 eV on V)", "starting_structure": "a measured one from the Crystallography Open Database"}, "values": {"filled_shells": {"V 3d": {"electrons_per_atom": 3.2, "centre_eV": -2.52, "lower_mark_eV": -6.3, "upper_mark_eV": -0.3}, "O 2p": {"electrons_per_atom": 5.1, "centre_eV": -4.96, "lower_mark_eV": -6.7, "upper_mark_eV": -3.0}}, "shares_within_0.3_eV_of_the_valence_band_top_percent": {"V 3d": 79, "O 2p": 19, "the rest": 2}, "shares_within_0.3_eV_of_the_conduction_band_bottom_percent": {"V 3d": 88, "O 2p": 11, "the rest": 1}, "shares_of_the_highest_filled_state_percent": {"V 3d": 75, "O 2p": 23, "the rest": 2}, "shares_of_the_lowest_empty_state_percent": {"V 3d": 85, "O 2p": 12, "the rest": 3}}, "ground_state": {"method": "r²SCAN+U", "program": "our DFT code", "energy_above_hull_meV_per_atom": 0, "magnetic_order": "antiferromagnetic", "kind_of_order_is_decided_in_this_method": false}, "notes_on_the_results": {"notes": ["The remaining notes are on the crystal's structure and ground state.", "The magnetic order is undecided, since the lowest states are too close to rank with confidence.", "In its magnetic order, a distortion strains the crystal by up to 0.3% and shifts atoms by up to 0.01 Å, which is averaged out in the structure that is given.", "The electrons with a U may settle in several states, and this is the lowest that a search found in this cell."]}, "run_times": {"this_property": ["Our DFT code, r²SCAN+U single point with density of states, 2 runs (52 atoms, 48 k-points, 384-point k-mesh for the density of states, spin-polarised): 24 to 36 min each on 16 vCPUs (Intel Xeon).", "Of these, the runs added for the analysis of the shells used 9.7 vCPU-hours.", "Of these, the runs added for the analysis of the band edges used 6.5 vCPU-hours."]}}